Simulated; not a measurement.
{"formula": "Ba2NdMoO6", "space_group": "C2/m", "property": "band gap and magnetic moments under pressure", "method": {"name": "r²SCAN+U (U = 2.7 eV on Mo), from cells of slightly less and more volume with the shape and atoms relaxed, at 0 K", "program": "our DFT code", "known_error": "In our tests of r²SCAN on nine mostly stiff crystals without moments, the gap's dE/d ln V was on average 1.0 eV from the measured one and its dE/dP 7 meV per GPa, though a soft crystal's error per GPa can be many times that, and those tests say nothing of a magnet's slopes; none of those tests used our PAW files with 4f in the core."}, "notes": ["With 4f held in the core, the band edges are those of the other electrons, and the real crystal may have a 4f level between them.", "The remaining notes are on the crystal's structure and ground state.", "A measured crystal that otherwise matches it is reported with a distortion to a lower symmetry, which the calculated one lacks.", "Nd is calculated as trivalent, with its 4f electrons held in the core, so their moment and levels are left out. Its PAW file is pslibrary's, regenerated with an added f projector that was set by agreement with VASP.", "The gap in r²SCAN+U may be too narrow, but a U on Mo or W can also open a gap in a crystal that is really a metal.", "r²SCAN+U can choose the wrong magnetic order, or give one to a crystal that really has none.", "A U can give moments to a compound with one d electron that really has none, as it does the metal SrVO₃, and VO₂, whose ions really pair.", "With a U, an order of the d orbitals can distort a crystal far more than it really does."], "caution": "Some of these results are doubtful; see the notes after them.", "values": {"gap_slope_with_pressure_meV_per_GPa": -8.8, "gap_slope_with_log_volume_eV": 1.18, "least_direct_gap_slope_with_log_volume_eV": 0.66, "log_moment_slope_with_log_volume": 0.34, "hydrostatic_bulk_modulus_GPa": 135}, "structure": {"cell": {"a": 10.367, "b": 6.083, "c": 6.123, "beta": 125.72}, "sites": [["Ba", "4i", 0.248, 0, 0.7407], ["Nd", "2a", 0, 0, 0], ["Mo", "2d", 0, 0.5, 0.5], ["O", "4i", 0.2771, 0, 0.217], ["O", "8j", 0.0331, 0.266, 0.3028]], "relaxed_in": "r²SCAN+U (U = 2.7 eV on Mo)", "starting_structure": "a calculated one from the Materials Project"}, "ground_state": {"method": "r²SCAN+U", "program": "our DFT code", "energy_above_hull_meV_per_atom": 4, "band_gap_eV": 0.94, "magnetic_order_without_4f_moments": "antiferromagnetic"}, "notes_on_the_results": {"notes": ["With 2% less and more volume (steps of 0.02 in ln V), and the shape and atoms relaxed, in the same magnetic order, the pressure changes by +2.82 and −2.58 GPa, which is a bulk modulus of 135 GPa. Each 1% of volume changes a by 0.33%, b by 0.37% and c by 0.28%, and the angles too.", "The r²SCAN+U gap changes by −23 meV when squeezed and by +25 meV when stretched, so dE/d ln V is 1.18 eV and dE/dP is −8.8 meV per GPa.", "The least direct gap changes by −11 meV when squeezed and by +15 meV when stretched, so its dE/d ln V is 0.66 eV and its dE/dP is −4.9 meV per GPa.", "The integral of the spin density's size, which is 0.12 μB per atom, changes by −0.68% when squeezed and by +0.70% when stretched, so d ln m/d ln V is 0.34.", "A slope of under 1 eV in the volume is within the method's error, so even its sign is unsure.", "The remaining notes are on the crystal's structure and ground state.", "The crystal's relaxation began in space group Fm-3m with 10 atoms in the primitive cell, and didn't keep that symmetry."]}, "run_times": {"this_property": ["Our DFT code, r²SCAN+U relaxation in a fixed cell, 11 runs (20 atoms, 108 k-points, spin-polarised): from 85 s (4 steps) to 2.7 min (5 steps) on 16 vCPUs (Intel Xeon), summing to 20 min.", "Our DFT code, r²SCAN+U single point with band energies, 3 runs (20 atoms, 108 k-points, spin-polarised): from 37 s (bands at 67 k-points) to 66 s (bands at 36 k-points) on 16 vCPUs, summing to 2.4 min.", "Together these used 6.1 vCPU-hours."]}}